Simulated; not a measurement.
{"formula": "CaIn4SnS8", "space_group": "R3m", "property": "Mössbauer parameters", "of": {"nucleus": "119Sn"}, "method": {"name": "r²SCAN+rVV10", "program": "dft", "known_error": "In our tests its isomer shifts missed 27 measured ones by 0.12 mm/s on average, and its splittings were typically a quarter off, and too large for tin(II)."}, "notes": ["The parameters are for atoms at rest. Velocities are for the γ ray of 23.87 keV. The splitting has the sign of eQVzz, for the excited level's tabulated quadrupole moment Q of −132 mb (Stone, IAEA, INDC(NDS)-0833, 2021).", "The isomer shift is against CaSnO₃ or SnO₂, from the density at the nucleus by a straight line that is fitted to the measured shifts of 27 sites. How well it ranks similar crystals hasn't been tested.", "Spin–orbit coupling is left out, which can move the gradients at and beside In and Sn. In our tests it moved some heavy elements' by next to nothing, and Bi's in Bi₂Se₃ by over half."], "structure": {"cell": {"a": 7.86, "c": 19.383}, "sites": [["Ca", "3a", 0, 0, 0], ["In", "3a", 0, 0, 0.2425], ["In", "9b", 0.1698, 0.8302, 0.4569], ["Sn", "3a", 0, 0, 0.6286], ["S", "3a", 0, 0, 0.3799], ["S", "3a", 0, 0, 0.8626], ["S", "9b", 0.1537, 0.8463, 0.717], ["S", "9b", 0.1734, 0.8266, 0.1984]], "relaxed_in": "r²SCAN+rVV10", "starting_structure": "a calculated one from the Alexandria database"}, "values": {"sites": {"Sn": {"isomer_shift_mm_per_s": 3.78, "quadrupole_splitting_mm_per_s": 0.35, "Vzz_1e21_V_per_m2": -4.27, "asymmetry": 0, "Vzz_axis": "along c"}}}, "ground_state": {"method": "r²SCAN+rVV10", "program": "dft", "energy_above_hull_meV_per_atom": 105, "magnetic_order": "none"}, "notes_on_the_results": {"notes": ["By Löwdin's projections, Sn's valence shell holds 1.83 s and 1.66 p electrons, of which the p orbital along the axis of Vzz holds 0.57 electrons, and the two across it 0.54 each on average. These counts move charge from anions to cations, so they compare only between sites with like neighbours, and to about 0.03 electron. In our tests an imbalance of under 0.2 electron followed the gradient poorly. In a few test crystals an s electron was worth about +3.6 mm/s of shift, and a p electron −0.4.", "The remaining notes are on the crystal's structure and ground state.", "The ground state's Fermi level lies about 1.6 eV above a gap of about 0.4 eV, with 2 electrons between them for every 14 atoms."]}, "run_times": {"this_property": ["r²SCAN+rVV10 single point with electric field gradients, 2 runs (14 atoms): 19 s (320 k-points) and 23 s (8×8×8 k-mesh) on 16 vCPUs (AMD EPYC).", "r²SCAN+rVV10 single point (14 atoms, 320 k-points): 24 s on 16 vCPUs (AMD EPYC).", "Together these used 18 vCPU-minutes."]}}